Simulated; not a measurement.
{"formula": "Ca2Rh3PtGe4", "space_group": "P-4m2", "property": "electric field gradients and quadrupole couplings", "method": {"name": "r²SCAN", "program": "dft", "known_error": "These runs use's own PAW data, which differ from the ground state's."}, "notes": ["The gradients are for atoms at rest. Vzz is the tensor's principal value of largest size. A coupling is the size of eQVzz/h, for the isotope's tabulated quadrupole moment Q (Stone, IAEA, INDC(NDS)-0833, 2021). A site's number counts its element's sites in the structure's order.", "Spin–orbit coupling is left out, which can move the gradients at and beside Pt. In our tests it moved some heavy elements' by next to nothing, and Bi's in Bi₂Se₃ by over half.", "We haven't compared a gradient at Pt with measurement, so the known error doesn't cover it."], "caution": "Some of these results are doubtful; see the notes after them.", "structure": {"cell": {"a": 4.173, "c": 10.305}, "sites": [["Ca", "2g", 0, 0.5, 0.2546], ["Rh", "1a", 0, 0, 0], ["Rh", "2g", 0, 0.5, 0.6284], ["Pt", "1b", 0.5, 0.5, 0], ["Ge", "1c", 0.5, 0.5, 0.5], ["Ge", "1d", 0, 0, 0.5], ["Ge", "2g", 0, 0.5, 0.8655]], "relaxed_in": "r²SCAN", "starting_structure": "a calculated one from the Alexandria database"}, "values": {"sites": {"Ca": {"Vzz_1e21_V_per_m2": 1.01, "asymmetry": 0.06, "isotope": "43Ca", "quadrupole_coupling_size_MHz": 0.996, "highest_NQR_line_MHz": 0.213}, "Rh1": {"Vzz_1e21_V_per_m2": -0.33, "asymmetry": 0.0}, "Rh2": {"Vzz_1e21_V_per_m2": -3.79, "asymmetry": 0.1}, "Pt": {"Vzz_1e21_V_per_m2": 9.31, "asymmetry": 0.0, "Vzz_axis": "along c"}, "Ge1": {"Vzz_1e21_V_per_m2": -7.6, "asymmetry": 0.0, "isotope": "73Ge", "quadrupole_coupling_size_MHz": 36.0, "highest_NQR_line_MHz": 6.0}, "Ge2": {"Vzz_1e21_V_per_m2": -7.7, "asymmetry": 0.0, "isotope": "73Ge", "quadrupole_coupling_size_MHz": 36.5, "highest_NQR_line_MHz": 6.08}, "Ge3": {"Vzz_1e21_V_per_m2": -6.09, "asymmetry": 0.33, "isotope": "73Ge", "quadrupole_coupling_size_MHz": 28.8, "highest_NQR_line_MHz": 4.77}}}, "ground_state": {"method": "r²SCAN", "program": "dft", "energy_above_hull_meV_per_atom": 80, "magnetic_order": "none"}, "notes_on_the_results": {"notes": ["By Löwdin's projections in the DFT code, Pt's d orbitals hold 8.97 electrons, and dxy + dx²−y² − (dxz + dyz)/2 − dz² is −0.09, with z along the axis of Vzz. These counts move charge from anions to cations, so they compare only between sites with like neighbours, and to about 0.03 electron. A positive imbalance makes Vzz more positive, but uneven p orbitals, which aren't counted, often outweigh it.", "The gradient at Pt is what is left of large parts that cancel.", "At Ca, Rh1, Rh2, Ge1, Ge2 and Ge3, a coarser mesh of k-points may change the gradient by up to a quarter, or by 0.04 × 10²¹ V/m² where it is small."]}, "run_times": {"this_property": ["r²SCAN single point with electric field gradients (10 atoms, 2,250 k-points): 4.9 min on 4 vCPUs (Intel Xeon).", "r²SCAN single point with electric field gradients on a coarser k-mesh as a check (10 atoms, 1,024 k-points): 86 s on 4 vCPUs (Intel Xeon).", "r²SCAN single point (10 atoms, 486 k-points): 52 s on 4 vCPUs (Intel Xeon).", "Together these used 29 vCPU-minutes."]}}